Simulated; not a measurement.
{"formula": "KZnSb", "space_group": "P-6m2", "property": "band gap under pressure", "method": {"name": "r²SCAN+rVV10, from cells of slightly less and more volume with the shape and atoms relaxed, at 0 K", "program": "dft", "known_error": "In our tests of r²SCAN on nine mostly stiff crystals without moments, the gap's dE/d ln V was on average 1.0 eV from the measured one and its dE/dP 7 meV per GPa, though a soft crystal's error per GPa can be many times that."}, "notes": ["The slopes leave out spin–orbit coupling, which can change them.", "The remaining notes are on the crystal's structure and ground state.", "A real form can lie above another if it is made at high pressure or temperature. DFT can also misrank two forms, as r²SCAN puts rutile above anatase, and hcp Co above bcc.", "Without spin–orbit coupling, a narrow gap in r²SCAN+rVV10 of a compound of Sb, Te, Hg or Tl can be too wide as well as too narrow.", "With spin–orbit coupling a gap in r²SCAN+rVV10 is usually too narrow, so it needn't be nearer the real one than the gap without."], "structure": {"cell": {"a": 4.493, "c": 5.282}, "sites": [["K", "1a", 0, 0, 0], ["Zn", "1d", "1/3", "2/3", 0.5], ["Sb", "1f", "2/3", "1/3", 0.5]], "relaxed_in": "r²SCAN+rVV10", "starting_structure": "a calculated one from the Materials Project"}, "values": {"gap_slope_with_pressure_meV_per_GPa": null, "gap_slope_with_log_volume_eV": null, "least_direct_gap_slope_with_log_volume_eV": -3.3, "hydrostatic_bulk_modulus_GPa": 26.2}, "ground_state": {"method": "r²SCAN+rVV10", "program": "dft", "energy_above_hull_meV_per_atom": 13, "band_gap_eV": 0.89, "band_gap_with_spin_orbit_eV": 0.69, "magnetic_order": "none"}, "notes_on_the_results": {"notes": ["With 2% less and more volume (steps of 0.02 in ln V), and the shape and atoms relaxed, the pressure changes by +0.55 and −0.50 GPa, which is a bulk modulus of 26.2 GPa. Each 1% of volume changes a by 0.18% and c by 0.63%.", "The r²SCAN+rVV10 gap changes by −20 meV when squeezed and by −33 meV when stretched. Those make no single slope, as the bottom of the conduction bands moves to another k-point when stretched. The squeezed side alone gives a dE/d ln V of 0.98 eV and the stretched side −1.63, and neither counts as a result.", "The least direct gap changes by +66 meV when squeezed and by −66 meV when stretched, so its dE/d ln V is −3.30 eV and its dE/dP is 125.6 meV per GPa.", "The remaining notes are on the crystal's structure and ground state.", "The crystal lies 13 meV per atom above another structure of this formula, a measured one (COD 7221375) in space group P6_3/mmc."]}, "run_times": {"this_property": ["r²SCAN+rVV10 relaxation in a fixed cell, 5 runs (3 atoms, 567 k-points, 1 step): 7 to 12 s each on 4 vCPUs (AMD EPYC), summing to 44 s.", "r²SCAN+rVV10 single point with band energies, 3 runs (3 atoms, 294 k-points, bands at 53 k-points): 6 to 8 s each on 4 vCPUs (AMD EPYC), summing to 21 s.", "Together these used 4.3 vCPU-minutes."]}}